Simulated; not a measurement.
{"formula": "MgZrIrPt", "space_group": "I-4m2", "property": "plasma frequency and Fermi velocity", "method": {"name": "r²SCAN", "program": "The DFT code and BoltzTraP2 26.3.1", "known_error": "In our tests on 28 metals, its plasma frequencies missed the measured ones by 13% in the median and were mostly too high, most of all in the magnets Fe and FeSn, at 1.7 and 2.6 times the measured."}, "notes": ["BoltzTraP2 interpolated the bands from 652 irreducible k-points. The sums over the Fermi surface are at 300 K, without spin–orbit coupling. The plasma frequency is Drude's, unscreened. All electrons are taken to have one mean free path λ, which isn't calculated. Correlations that make electrons heavier are left out."], "caution": "Some of these results are doubtful; see the notes after them.", "structure": {"cell": {"a": 4.306, "c": 7.179}, "sites": [["Mg", "2a", 0, 0, 0], ["Zr", "2b", 0, 0, 0.5], ["Ir", "2c", 0, 0.5, 0.25], ["Pt", "2d", 0, 0.5, 0.75]], "relaxed_in": "r²SCAN", "starting_structure": "a calculated one from the Alexandria database"}, "values": {"plasma_frequency_eV": 5.0, "rms_fermi_velocity_1e5_m_per_s": 7.93, "resistivity_times_mean_free_path_1e-16_ohm_m2": 15.8, "lowest_plasma_frequency_eV": 2.27, "highest_plasma_frequency_eV": 8.04, "resistivity_times_mean_free_path_along_best_axis_1e-16_ohm_m2": 6.2, "resistivity_times_mean_free_path_along_worst_axis_1e-16_ohm_m2": 71.3}, "ground_state": {"method": "r²SCAN", "program": "dft", "energy_above_hull_meV_per_atom": 30, "magnetic_order": "none"}, "notes_on_the_results": {"notes": ["The plasma frequency is 2.27 eV in the ab plane and 8.04 along c, with a root mean square of 5.00. On their own k-mesh, these sums have 0.25 states per eV and atom at the Fermi level.", "The resistivity times λ is 71.3 × 10⁻¹⁶ Ω m² in the ab plane and 6.20 along c, with a harmonic mean of 15.8.", "Its free electrons move almost only along one direction. Such a metal often opens a gap by a Peierls distortion, which needs a larger cell or less symmetry than the relaxation allows."]}, "run_times": {"this_property": ["r²SCAN single point with band energies, 5 runs (4 atoms, 9×9×9 k-mesh): from 10 s (bands at 114 k-points) to 17 s (bands at 320 k-points) on 4 vCPUs (AMD EPYC), summing to 70 s.", "BoltzTraP2, band interpolation and Boltzmann transport, 3 runs (4 atoms, 4 bands): from 8 s (652 irreducible k-points) to 12 s (288 irreducible k-points) on 4 vCPUs (AMD EPYC), summing to 30 s.", "Together these used 6.7 vCPU-minutes."]}}